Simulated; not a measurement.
{"formula": "Ni2GeSe3", "space_group": "P-3m1", "property": "magnetic ground state among collinear orders", "method": {"name": "r²SCAN+rVV10", "program": "dft", "known_error": "On metals of V to Ni other than oxides and halides in our tests, it told rightly whether a magnet has a net moment or is an antiferromagnet in 82 of 96, made strong magnets' net moments 14% too large on average, and gave moments to 13 of 22 that have no magnetic order. Its competing phases and elements may have used any of our builds. Put on one zero, their energies agreed within 0.13 meV per atom in nine of ten, but about one magnetic run in fifty ended in another state."}, "notes": ["The moments are spins alone, and a site's is that within a sphere whose radius is about 0.4 of its atom's shortest bond.", "A label such as Ni1 counts that element's sites, in the structure's order.", "Plain r²SCAN's moments in the antiferromagnetic metals that we tested were about right where the measured ones are large, but 1 to 2 μB too high where those are about 2 μB or less. Plain r²SCAN also gives moments, small or large, to many metals that have no magnetic order.", "Without a U, r²SCAN+rVV10 can turn an insulating sulfide or selenide with moments into a metal, as r²SCAN did GaV₄S₈ in our tests, though most such metals had no gap in HSE06 either."], "caution": "Some of these results are doubtful; see the notes after them.", "values": {"magnetic_order": "antiferromagnetic", "kind_of_order_is_decided_in_this_method": true, "net_moment_μB_per_formula_unit": 0.0, "site_moments_μB": {"Ni1": [0.99, -0.99]}, "list_of_orders": [{"order": "the ground state's order (spins opposed in none of the Ni1–Ni1 pairs at 4.84 Å and 2/3 at 7.08 Å)", "energy_meV_per_magnetic_atom": -26}, {"order": "spins opposed in all of the Ni1–Ni1 pairs at 4.84 Å and 2/3 at 7.08 Å", "energy_meV_per_magnetic_atom": -18.6}, {"order": "parallel spins", "energy_meV_per_magnetic_atom": 0}, {"order": "spins opposed in all of the Ni1–Ni1 pairs at 4.84 Å and none at 7.08 Å", "energy_meV_per_magnetic_atom": 13.8}]}, "structure": {"cell": {"a": 7.07, "c": 4.847}, "sites": [["Ni", "1a", 0, 0, 0], ["Ni", "3e", 0.5, 0, 0], ["Ge", "2d", "1/3", "2/3", 0.3192], ["Se", "6i", 0.1752, 0.8248, 0.7483]], "relaxed_in": "r²SCAN+rVV10", "starting_structure": "a calculated one from the Alexandria database"}, "ground_state": {"method": "r²SCAN+rVV10", "program": "dft", "energy_above_hull_meV_per_atom": 86}, "notes_on_the_results": {"notes": ["By their coarse meshes of k-points, the list's energies can be several meV off.", "Spins are parallel out to 4.85 Å, and opposed in 2/3 of the Ni1–Ni1 pairs at 7.07 Å and in 2/3 at 8.57 Å. The spins form alternating (100) layers, 6.1 Å apart.", "This is the lowest state found from 14 collinear starts. The list's distances and energies, per magnetic atom, are from rougher runs with fewer k-points, on the structure relaxed from parallel spins. With the two compared states relaxed and with the full k-points, this state lies 25 meV per magnetic atom below parallel spins. The list leaves out the state without moments, which lies at +125. The atoms that count as magnetic here are 1/4 of the Ni.", "By our own fit to the orders' energies, the couplings compete. So a non-collinear order, which this search leaves out, is likely to be lower."]}}